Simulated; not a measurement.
{"formula": "YRe4Si2", "space_group": "P4_2/mnm", "property": "relaxed structure and formation energy", "method": {"name": "r²SCAN", "program": "our DFT code", "known_error": "On alloys and other crystals with few anions or none in our tests, it missed measured formation enthalpies by 0.05 eV per atom and volumes by 1.5% on average. Its competing phases and elements may have used one too. Put on one zero, their energies agreed within 0.13 meV per atom in nine of ten, but about one magnetic run in fifty ended in another state."}, "notes": ["A learned potential took the relaxation's first steps, and DFT finished it. No distortion of lower symmetry was looked for, except any that an order of spins or orbitals brings, so the crystal may be unstable against one.", "The values with spin–orbit coupling rest on a further run, with no atom moved. All the others leave it out. In our tests on six compounds, our DFT code and VASP differed by 0.01 eV per atom on average in the coupling's effect on the formation energy.", "The hull is built from a list of measured and predicted phases of these elements, in the same method. Most of those were relaxed by a learned potential and then loosely by DFT, which in a few left the potential's cell as it was.", "In our tests the cohesive energies of 22 transition metals missed by 0.4 eV per atom on average, and a compound carries its elements' errors in proportion.", "The states at the Fermi level are averaged over about 0.1 eV.", "The formation energy is relative to hcp Y (ferromagnetic in r²SCAN, unlike the real metal; the moments lower it by about 40 meV per atom), hcp Re and diamond Si."], "values": {"formation_energy_eV_per_atom": -0.519, "energy_above_hull_meV_per_atom": 0, "cohesive_energy_eV_per_atom": 6.75, "band_gap_eV": 0.0, "states_at_fermi_level_per_eV_per_atom": 0.49, "unenhanced_sommerfeld_coefficient_mJ_per_K2_per_mol_of_atoms": 1.15, "density_g_per_cm3": 13.23, "volume_Å3_per_atom": 15.96, "magnetic_order": "none", "formation_energy_with_spin_orbit_eV_per_atom": -0.5, "band_gap_with_spin_orbit_eV": 0.0, "states_at_fermi_level_with_spin_orbit_per_eV_per_atom": 0.48, "dimensions_of_bonding": 3, "is_polar": false, "nearest_neighbours_Å": {"Re–Si": 2.44, "Y–Si": 3.0}, "neighbours": {"Y": "6 Si (4 at 3.00 and 2 at 3.03 Å) and 12 Re (4 at 3.21 and 8 at 3.33 Å)", "Re": "3 Si (1 at 2.44 and 2 at 2.55 Å), 6 Re (1 at 2.59, 1 at 2.70 and 4 at 2.81 Å) and 3 Y (1 at 3.21 and 2 at 3.33 Å)", "Si": "6 Re (2 at 2.44 and 4 at 2.55 Å) and 3 Y (2 at 3.00 and 1 at 3.03 Å)"}, "lowest_mixture_of_other_formulas": [{"formula": "YRe2Si2", "space_group": "Imma", "share_of_atoms": 0.714, "formation_energy_eV_per_atom": -0.568, "structure_is_by_analogy": true}, {"formula": "Re", "share_of_atoms": 0.286}], "energy_above_that_mixture_meV_per_atom": -114}, "structure": {"cell": {"a": 7.362, "c": 4.122}, "sites": [["Y", "2a", 0, 0, 0], ["Re", "8i", 0.1576, 0.5938, 0], ["Si", "4f", 0.2908, 0.2908, 0]], "relaxed_in": "r²SCAN", "before_relaxation": {"source": "a calculated one from the Materials Project", "space_group": "P4_2/mnm", "cell": {"a": 7.365, "c": 4.133}, "sites": [["Y", "2a", 0, 0, 0], ["Re", "8i", 0.1575, 0.5938, 0], ["Si", "4f", 0.2904, 0.2904, 0]]}}, "notes_on_the_results": {"notes": ["Learned potentials relaxed some other structures of this formula and put them higher, and DFT didn't calculate them, so one may still be lower. The nearest are in space groups Pnnm and Cmmm, and are estimated to lie about 10 and 30 meV per atom higher.", "The relaxed crystal is itself among the listed phases, one from the Materials Project, and the Materials Project or the COD lists a sample in its space group.", "No lower state came from starting with parallel spins."]}, "run_times": {"relaxation_and_ground_state": ["Our DFT code, r²SCAN single point, 5 runs (14 atoms): from 11 s (160 k-points, light settings) to 18 s (384 k-points) on 4 vCPUs (AMD EPYC), summing to 73 s.", "Our DFT code, r²SCAN relaxation (14 atoms, 225 k-points, 6 steps): 9 s on 16 vCPUs (AMD EPYC).", "Our DFT code, r²SCAN single point with band energies (14 atoms, 192 k-points, bands at 128 k-points): 13 s on 16 vCPUs (AMD EPYC).", "Our DFT code, r²SCAN single point with density of states (14 atoms, 108 k-points, 864-point k-mesh for the density of states): 8 s on 16 vCPUs (AMD EPYC).", "Our DFT code, r²SCAN+SOC single point with density of states (14 atoms, 108 k-points, 864-point k-mesh for the density of states): 31 s on 16 vCPUs (AMD EPYC).", "Together these used 21 vCPU-minutes."]}}